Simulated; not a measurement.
{"formula": "V4Ga3Al", "space_group": "Pm", "property": "orbital make-up of the electronic states", "method": {"name": "r²SCAN, with Löwdin's projections of the states", "program": "our DFT code", "known_error": "In our tests on 61 crystals, our DFT code and VASP agreed within 0.05 eV on a centre and 1 point on a share nine times in ten, but another choice of orbitals often changes a share by 10 to 60% of itself, and typically moves a centre by 0.1 eV, or by 0.3 for an early metal's d and 0.7 for a metal's p."}, "notes": ["Our DFT code projects the states on free atoms' orbitals, made orthogonal by Löwdin's method, and our own script averages over energy, so counts and shares are approximate.", "A shell's centre is the mean energy of the middle 80% of its filled states, over all its element's atoms, and its marks are the means around their 10% and 90% points. Its count includes its share of the bonds, so a formally empty shell has one too.", "Energies are from the Fermi level, and states are counted down to −17 eV. A shell may have gaps between its marks, so its centre is a mean and needn't be a level. Weight in a distant band can pull a mark far out, and the centre too.", "Densities of states are of both spins, and are converged to about 5%, except beside narrow peaks and in dips. Those at the Fermi level are averaged over about 0.1 eV, so beside a steep edge they take in its tail.", "The rest of the states lies in shells that aren't named, such as most elements' outer s, or in no orbital, as between the atoms. Most metals' empty p shells aren't projected on, so their neighbours' counts and shares take in part of that weight.", "The remaining notes are on the crystal's structure and ground state.", "A non-collinear magnetic order, of which none was calculated, may be lower.", "r²SCAN can give a metal moments that are too large, or that the real one lacks, and can choose the wrong order.", "r²SCAN's large moments on V made several metals' volumes over 5% too large in our tests."], "structure": {"cell": {"a": 5.133, "b": 8.616, "c": 5.284, "beta": 97.27}, "sites": [["V", "1a", 0, 0, 0], ["V", "1a", 0.4782, 0, 0.2613], ["V", "1b", 0.0027, 0.5, 0.9923], ["V", "1b", 0.482, 0.5, 0.2633], ["V", "2c", 0.2992, 0.2507, 0.4404], ["V", "2c", 0.7795, 0.2526, 0.7149], ["Ga", "1a", 0.4993, 0, 0.749], ["Ga", "1b", 0.9929, 0.5, 0.4868], ["Ga", "2c", 0.2885, 0.248, 0.9487], ["Ga", "2c", 0.7855, 0.2489, 0.2209], ["Al", "1a", 0.9946, 0, 0.4949], ["Al", "1b", 0.4853, 0.5, 0.7547]], "relaxed_in": "r²SCAN", "starting_structure": "a calculated one from the Alexandria database"}, "values": {"filled_shells": {"V 3d": {"electrons_per_atom": 4.0, "centre_eV": -1.79, "lower_mark_eV": -4.2, "upper_mark_eV": -0.7}, "Ga 4s": {"electrons_per_atom": 1.1, "centre_eV": -7.34, "lower_mark_eV": -10.0, "upper_mark_eV": -3.2}, "Ga 4p": {"electrons_per_atom": 2.4, "centre_eV": -3.81, "lower_mark_eV": -7.9, "upper_mark_eV": -1.4}, "Al 3p": {"electrons_per_atom": 2.3, "centre_eV": -3.84, "lower_mark_eV": -8.3, "upper_mark_eV": -1.4}}, "states_at_the_fermi_level_per_eV_per_atom": 0.34, "mean_states_per_eV_per_atom_in_ranges_from_the_fermi_level": {"−1.5 to 0 eV": 0.69, "−0.3 to 0 eV": 0.21, "0 to 0.3 eV": 0.53, "0 to 1.5 eV": 0.83}, "shares_at_the_fermi_level_percent": {"V 3d": 79, "Ga 4p": 9, "Al 3p": 3, "Ga 4s": 2, "the rest": 6}, "states_at_the_fermi_level_per_eV_per_atom_of_its_element": {"V 3d": 0.55, "Ga 4s": 0.018, "Ga 4p": 0.086, "Al 3p": 0.09}}, "ground_state": {"method": "r²SCAN", "program": "our DFT code", "energy_above_hull_meV_per_atom": 38, "magnetic_order": "antiferromagnetic"}, "notes_on_the_results": {"notes": ["Within 1.5 eV of the Fermi level the density of states, per eV and atom and averaged over about 0.1 eV, is highest (1.25) at +1.45 eV. Within 1.5 eV of the Fermi level it is lowest (0.11) at −0.30 eV.", "The remaining notes are on the crystal's structure and ground state.", "The crystal's relaxation began in space group Pmn2_1 with 16 atoms in the primitive cell, and didn't keep that symmetry."]}, "run_times": {"this_property": ["Our DFT code, r²SCAN single point with density of states (32 atoms, 100 k-points, 720-point k-mesh for the density of states, spin-polarised): 17 min on 16 vCPUs (Intel Xeon)."]}}